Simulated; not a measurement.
{"series": "Splitting the dimer of In(NEt2)Z2, in the gas", "what_changes": "the ligand Z", "about": "These values are gathered from the members' own records, and the series may have further members that aren't given here. A pair of members is compared in the methods that have both. The methods disagree on it if two put it in opposite orders, each by more than any stated margin, and it's otherwise too close to tell if one is within that margin. Signs are counted likewise. A percentage is null where the mean size is within the margin. Agreement between methods doesn't show that they're right.", "quantities": [{"quantity": "the reaction's enthalpy at 298 K, in kJ/mol", "methods_and_checks": ["Single points, in Gaussian bases, on PBE0-D3(BJ) structures, with shared vibrational and spin–orbit terms. CCSD(T) is in a triple-zeta basis, with MP2's correction to quadruple zeta. A member may never have been made. The check that follows covers only the members that are marked as within it. On 20 measured enthalpies of splitting dimers (halides of Li, Na, K, Al, Ga, In, Sn and Fe, and Al2Me6), ωB97M-V is off by a mean of 5 kJ/mol (3.1%), and passes the marks that were set beforehand."], "members": [{"member": "InH2(NEt2) (Z = H)", "note": "The dimer is bridged by 2 NEt2.", "ωB97M-V": 208.1, "PBE0-D3(BJ)": 196.7, "r²SCAN-D4": 199.0, "ωB97M(2)": 210.0, "CCSD(T)": 211.1}, {"member": "InMe2(NEt2) (Z = Me)", "note": "The dimer is bridged by 2 NEt2.", "ωB97M-V": 214.1, "PBE0-D3(BJ)": 199.7, "r²SCAN-D4": 202.8, "ωB97M(2)": 213.4}, {"member": "InCl2(NEt2) (Z = Cl)", "note": "The dimer is bridged by 2 NEt2.", "ωB97M-V": 258.7, "PBE0-D3(BJ)": 247.3, "r²SCAN-D4": 247.9, "ωB97M(2)": 263.1, "CCSD(T)": 264.3}], "agreement": {"margin": 4.0, "all methods": {"on_each_member's_sign": {"agree": 3, "disagree": 0}, "on_each_pair's_order": {"agree": 2, "disagree": 0, "too_close_to_tell": 1}}, "PBE0-D3(BJ) against ωB97M-V": {"on_each_member's_sign": {"agree": 3, "disagree": 0}, "on_each_pair's_order": {"agree": 2, "disagree": 0, "too_close_to_tell": 1}, "mean_difference": -12.4, "mean_absolute_difference_as_percent_of_the_mean_size": 5.5, "mean_absolute_difference_in_changes_between_members_as_percent_of_their_mean_size": 5.9}, "r²SCAN-D4 against ωB97M-V": {"on_each_member's_sign": {"agree": 3, "disagree": 0}, "on_each_pair's_order": {"agree": 2, "disagree": 0, "too_close_to_tell": 1}, "mean_difference": -10.4, "mean_absolute_difference_as_percent_of_the_mean_size": 4.6, "mean_absolute_difference_in_changes_between_members_as_percent_of_their_mean_size": 4.3}, "ωB97M(2) against ωB97M-V": {"on_each_member's_sign": {"agree": 3, "disagree": 0}, "on_each_pair's_order": {"agree": 2, "disagree": 0, "too_close_to_tell": 1}, "mean_difference": 1.87, "mean_absolute_difference_as_percent_of_the_mean_size": 1.0, "mean_absolute_difference_in_changes_between_members_as_percent_of_their_mean_size": 10.1}, "CCSD(T) against ωB97M-V": {"on_each_member's_sign": {"agree": 2, "disagree": 0}, "on_each_pair's_order": {"agree": 1, "disagree": 0}, "mean_difference": 4.3, "mean_absolute_difference_as_percent_of_the_mean_size": 1.8, "mean_absolute_difference_in_changes_between_members_as_percent_of_their_mean_size": 5.1}}}]}